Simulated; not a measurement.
{"material": "amorphous Al₂Ge₂O₇ on 4H-SiC", "family": "amorphous insulators on GaN and silicon carbide", "design": {"channel": "4H-SiC", "host": "Ge", "guest": "Al", "share": 0.5, "nitrogen": 0}, "what": "one periodic stack of amorphous Al₂Ge₂O₇ and 4H-SiC(0001), with two interfaces", "formula": "Al20C120Ge20H24O82Si120", "method": "Quenched from the melt with the learned potential PET-MAD, and partly relaxed in r²SCAN with the channel's inner planes held. The barriers use this stack's line-up, HSE06 edges for the channel, and dielectric-dependent PBE0 edges for the vibrating glass. The channel is two mirrored halves, whose backs are capped with hydrogen and face each other across a gap.", "check_against_measurements": {"summary": "Barriers for holes were compared with 18 photoemission values from three groups, mostly of simple oxides on GaN. A change of insulator within one group's values was 0.63 eV off, against 1.03 eV for predicting no change, but among the metal oxides alone it was hardly better than predicting no change. Barriers for electrons failed the same check (1.6 eV off, no better than no change), and oxynitrides, the interface's own dipole and the other properties are unchecked.", "properties": {"barrier for holes": {"bar": "missed, with an error in a change of 0.63 eV, where 0.5 was allowed and predicting no change gives 1.03", "least_change_taken_as_resolved": "0.65 eV"}}, "failed": {"barrier for electrons": "an error in a change of 1.63 eV, against a bar of 0.50 and 1.60 for predicting no change"}}, "known_limit": "Against 12 measured cases on GaN and SiC, ten of this method's conduction edges were within about 0.8 eV, as often high as low. MgO's was about 3 eV too low, and that of an oxide of Al and Ti 1.5 eV too high. So a change in the barrier for electrons between insulators was no better than predicting none.", "caveats": ["By our own rule, a cell is partly crystallised if its cations' strongest Bragg peak is over half a perfect crystal's. Glassy ones have 0.15 to 0.4 of it, and some lie between.", "The hybrid's gaps of these glasses can miss those of real films by about 2 eV either way. Silica's is 9.9 eV against a measured 8.9 (Afanas'ev and Stesmans, 2000), and MgO's barriers on GaN are 2.3 eV for holes and 0.1 for electrons, against a measured 1.2 and 2.8 (Supardan and colleagues, 2019)."], "against_photoemission": "This very pair wasn't compared. In the check's Al₂O₃ on 4H-SiC, the insulator's conduction edge over the channel's valence edge is 0.82 eV below one group's measured value, and the barrier for holes is 0.71 eV above one group's measured value. In the check's Al₂Hf₂O₇ on 4H-SiC, the insulator's conduction edge over the channel's valence edge is 0.24 eV below one group's measured value, and the barrier for holes is 1.01 eV above one group's measured value. This design may miss by another amount.", "quench_ps": 13.8, "partly_crystallised": false, "strongest_bragg_peak_of_the_cations": 0.265, "barriers_ev": {"electrons": null, "holes": null}, "r2scan_gap_at_one_k_point_ev": 0.033, "largest_force_left_ev_angstrom": 0.055, "structure_from_learned_potential": {"lattice_angstrom": [[9.228, 5.328, 0.0], [-9.228, 5.328, 0.0], [0.0, 0.0, 46.752]], "sites_fractional": [["Si", 0.0068, 0.5071, 0.5882], ["Si", 0.171, 0.8352, 0.5849], ["Si", 0.003, 0.0091, 0.5864], ["Si", 0.168, 0.3352, 0.5865], ["Si", 0.336, 0.6683, 0.5836], ["Si", 0.3338, 0.1661, 0.5843], ["Si", 0.4984, 0.5023, 0.5872], ["Si", 0.6702, 0.8402, 0.587], ["Si", 0.498, 0.0019, 0.5865], ["Si", 0.6617, 0.3353, 0.5884], ["Si", 0.8405, 0.6799, 0.5881], ["Si", 0.8265, 0.1732, 0.5891], ["C", 0.1681, 0.6685, 0.5713], ["C", 0.3336, 0.001, 0.571], ["C", 0.1686, 0.1712, 0.5717], ["C", 0.3335, 0.5006, 0.5717], ["C", 0.5026, 0.8368, 0.5723], ["C", 0.4994, 0.3369, 0.5724], ["C", 0.6684, 0.67, 0.5738], ["C", 0.835, 0.0077, 0.5733], ["C", 0.6632, 0.1704, 0.5727], ["C", 0.8358, 0.5053, 0.5755], ["C", 0.0048, 0.8408, 0.5726], ["C", 0.0001, 0.3367, 0.5743], ["Si", 0.1663, 0.6664, 0.5319], ["Si", 0.3335, 0.0001, 0.5318], ["Si", 0.1667, 0.1674, 0.5322], ["Si", 0.3333, 0.4994, 0.5321], ["Si", 0.501, 0.8344, 0.5324], ["Si", 0.5002, 0.3341, 0.5326], ["Si", 0.667, 0.6671, 0.5333], ["Si", 0.8335, 0.0018, 0.5331], ["Si", 0.6661, 0.1674, 0.533], ["Si", 0.8337, 0.5007, 0.5339], ["Si", 0.0006, 0.8346, 0.5326], ["Si", 0.9995, 0.3337, 0.5335], ["C", 0.1667, 0.5, 0.519], ["C", 0.3333, 0.8333, 0.519], ["C", 0.1667, 1.0, 0.519], ["C", 0.3333, 0.3333, 0.519], ["C", 0.5, 0.6667, 0.519], ["C", 0.5, 0.1667, 0.519], ["C", 0.6667, 0.5, 0.519], ["C", 0.8333, 0.8333, 0.519], ["C", 0.6667, 1.0, 0.519], ["C", 0.8333, 0.3333, 0.519], ["C", 0.0, 0.6667, 0.519], ["C", 0.0, 0.1667, 0.519], ["Si", 0.1667, 0.5, 0.4785], ["Si", 0.3333, 0.8333, 0.4785], ["Si", 0.1667, 1.0, 0.4785], ["Si", 0.3333, 0.3333, 0.4785], ["Si", 0.5, 0.6667, 0.4785], ["Si", 0.5, 0.1667, 0.4785], ["Si", 0.6667, 0.5, 0.4785], ["Si", 0.8333, 0.8333, 0.4785], ["Si", 0.6667, 1.0, 0.4785], ["Si", 0.8333, 0.3333, 0.4785], ["Si", 0.0, 0.6667, 0.4785], ["Si", 0.0, 0.1667, 0.4785], ["C", 0.1667, 0.6667, 0.465], ["C", 0.3333, 0.0, 0.465], ["C", 0.1667, 0.1667, 0.465], ["C", 0.3333, 0.5, 0.465], ["C", 0.5, 0.8333, 0.465], ["C", 0.5, 0.3333, 0.465], ["C", 0.6667, 0.6667, 0.465], ["C", 0.8333, 0.0, 0.465], ["C", 0.6667, 0.1667, 0.465], ["C", 0.8333, 0.5, 0.465], ["C", 0.0, 0.8333, 0.465], ["C", 0.0, 0.3333, 0.465], ["Si", 0.1667, 0.6667, 0.4246], ["Si", 0.3333, 0.0, 0.4246], ["Si", 0.1667, 0.1667, 0.4246], ["Si", 0.3333, 0.5, 0.4246], ["Si", 0.5, 0.8333, 0.4246], ["Si", 0.5, 0.3333, 0.4246], ["Si", 0.6667, 0.6667, 0.4246], ["Si", 0.8333, 0.0, 0.4246], ["Si", 0.6667, 0.1667, 0.4246], ["Si", 0.8333, 0.5, 0.4246], ["Si", 0.0, 0.8333, 0.4246], ["Si", 0.0, 0.3333, 0.4246], ["C", 1.0, 0.5, 0.4112], ["C", 0.1667, 0.8333, 0.4112], ["C", 0.0, 0.0, 0.4112], ["C", 0.1667, 0.3333, 0.4112], ["C", 0.3333, 0.6667, 0.4112], ["C", 0.3333, 0.1667, 0.4112], ["C", 0.5, 0.5, 0.4112], ["C", 0.6667, 0.8333, 0.4112], ["C", 0.5, 1.0, 0.4112], ["C", 0.6667, 0.3333, 0.4112], ["C", 0.8333, 0.6667, 0.4112], ["C", 0.8333, 0.1667, 0.4112], ["Si", 1.0, 0.5, 0.3707], ["Si", 0.1667, 0.8333, 0.3707], ["Si", 0.0, 0.0, 0.3707], ["Si", 0.1667, 0.3333, 0.3707], ["Si", 0.3333, 0.6667, 0.3707], ["Si", 0.3333, 0.1667, 0.3707], ["Si", 0.5, 0.5, 0.3707], ["Si", 0.6667, 0.8333, 0.3707], ["Si", 0.5, 1.0, 0.3707], ["Si", 0.6667, 0.3333, 0.3707], ["Si", 0.8333, 0.6667, 0.3707], ["Si", 0.8333, 0.1667, 0.3707], ["C", 0.1667, 0.6667, 0.3573], ["C", 0.3333, 0.0, 0.3573], ["C", 0.1667, 0.1667, 0.3573], ["C", 0.3333, 0.5, 0.3573], ["C", 0.5, 0.8333, 0.3573], ["C", 0.5, 0.3333, 0.3573], ["C", 0.6667, 0.6667, 0.3573], ["C", 0.8333, 0.0, 0.3573], ["C", 0.6667, 0.1667, 0.3573], ["C", 0.8333, 0.5, 0.3573], ["C", 0.0, 0.8333, 0.3573], ["C", 0.0, 0.3333, 0.3573], ["H", 0.1667, 0.6667, 0.3344], ["H", 0.3333, 0.0, 0.3344], ["H", 0.1667, 0.1667, 0.3344], ["H", 0.3333, 0.5, 0.3344], ["H", 0.5, 0.8333, 0.3344], ["H", 0.5, 0.3333, 0.3344], ["H", 0.6667, 0.6667, 0.3344], ["H", 0.8333, 0.0, 0.3344], ["H", 0.6667, 0.1667, 0.3344], ["H", 0.8333, 0.5, 0.3344], ["H", 0.0, 0.8333, 0.3344], ["H", 0.0, 0.3333, 0.3344], ["Si", 0.0007, 0.5051, 0.9988], ["Si", 0.1689, 0.8396, 0.9999], ["Si", 0.001, 0.003, 0.0021], ["Si", 0.1657, 0.3323, 0.0005], ["Si", 0.3308, 0.6637, 0.9996], ["Si", 0.3333, 0.1677, 0.0005], ["Si", 0.4965, 0.5025, 0.9986], ["Si", 0.6696, 0.8352, 0.0016], ["Si", 0.5048, 0.9995, 0.9987], ["Si", 0.6701, 0.3334, 0.9987], ["Si", 0.8316, 0.6704, 0.9982], ["Si", 0.8347, 0.1684, 0.9994], ["C", 0.1682, 0.6716, 0.0129], ["C", 0.3376, 0.0021, 0.0131], ["C", 0.1671, 0.1671, 0.0145], ["C", 0.3314, 0.5001, 0.0142], ["C", 0.4992, 0.8309, 0.0131], ["C", 0.5014, 0.3357, 0.012], ["C", 0.6655, 0.6663, 0.0133], ["C", 0.8356, 0.0028, 0.0146], ["C", 0.6676, 0.1669, 0.0135], ["C", 0.8337, 0.5039, 0.0124], ["C", 0.0004, 0.8347, 0.0136], ["C", 0.9996, 0.3362, 0.0129], ["Si", 0.167, 0.6676, 0.0534], ["Si", 0.3346, 0.0004, 0.0535], ["Si", 0.1668, 0.1668, 0.0543], ["Si", 0.3332, 0.5004, 0.0538], ["Si", 0.4994, 0.8326, 0.0535], ["Si", 0.5005, 0.3339, 0.053], ["Si", 0.6663, 0.666, 0.0535], ["Si", 0.8339, 0.0008, 0.0543], ["Si", 0.6668, 0.1668, 0.0534], ["Si", 0.8333, 0.5008, 0.053], ["Si", 0.9998, 0.8329, 0.0538], ["Si", 0.9996, 0.334, 0.0533], ["C", 0.1667, 0.5, 0.0672], ["C", 0.3333, 0.8333, 0.0672], ["C", 0.1667, 1.0, 0.0672], ["C", 0.3333, 0.3333, 0.0672], ["C", 0.5, 0.6667, 0.0672], ["C", 0.5, 0.1667, 0.0672], ["C", 0.6667, 0.5, 0.0672], ["C", 0.8333, 0.8333, 0.0672], ["C", 0.6667, 1.0, 0.0672], ["C", 0.8333, 0.3333, 0.0672], ["C", 0.0, 0.6667, 0.0672], ["C", 0.0, 0.1667, 0.0672], ["Si", 0.1667, 0.5, 0.1077], ["Si", 0.3333, 0.8333, 0.1077], ["Si", 0.1667, 1.0, 0.1077], ["Si", 0.3333, 0.3333, 0.1077], ["Si", 0.5, 0.6667, 0.1077], ["Si", 0.5, 0.1667, 0.1077], ["Si", 0.6667, 0.5, 0.1077], ["Si", 0.8333, 0.8333, 0.1077], ["Si", 0.6667, 1.0, 0.1077], ["Si", 0.8333, 0.3333, 0.1077], ["Si", 0.0, 0.6667, 0.1077], ["Si", 0.0, 0.1667, 0.1077], ["C", 0.1667, 0.6667, 0.1212], ["C", 0.3333, 0.0, 0.1212], ["C", 0.1667, 0.1667, 0.1212], ["C", 0.3333, 0.5, 0.1212], ["C", 0.5, 0.8333, 0.1212], ["C", 0.5, 0.3333, 0.1212], ["C", 0.6667, 0.6667, 0.1212], ["C", 0.8333, 0.0, 0.1212], ["C", 0.6667, 0.1667, 0.1212], ["C", 0.8333, 0.5, 0.1212], ["C", 0.0, 0.8333, 0.1212], ["C", 0.0, 0.3333, 0.1212], ["Si", 0.1667, 0.6667, 0.1616], ["Si", 0.3333, 0.0, 0.1616], ["Si", 0.1667, 0.1667, 0.1616], ["Si", 0.3333, 0.5, 0.1616], ["Si", 0.5, 0.8333, 0.1616], ["Si", 0.5, 0.3333, 0.1616], ["Si", 0.6667, 0.6667, 0.1616], ["Si", 0.8333, 0.0, 0.1616], ["Si", 0.6667, 0.1667, 0.1616], ["Si", 0.8333, 0.5, 0.1616], ["Si", 0.0, 0.8333, 0.1616], ["Si", 0.0, 0.3333, 0.1616], ["C", 1.0, 0.5, 0.1749], ["C", 0.1667, 0.8333, 0.1749], ["C", 0.0, 0.0, 0.1749], ["C", 0.1667, 0.3333, 0.1749], ["C", 0.3333, 0.6667, 0.1749], ["C", 0.3333, 0.1667, 0.1749], ["C", 0.5, 0.5, 0.1749], ["C", 0.6667, 0.8333, 0.1749], ["C", 0.5, 1.0, 0.1749], ["C", 0.6667, 0.3333, 0.1749], ["C", 0.8333, 0.6667, 0.1749], ["C", 0.8333, 0.1667, 0.1749], ["Si", 1.0, 0.5, 0.2154], ["Si", 0.1667, 0.8333, 0.2154], ["Si", 0.0, 0.0, 0.2154], ["Si", 0.1667, 0.3333, 0.2154], ["Si", 0.3333, 0.6667, 0.2154], ["Si", 0.3333, 0.1667, 0.2154], ["Si", 0.5, 0.5, 0.2154], ["Si", 0.6667, 0.8333, 0.2154], ["Si", 0.5, 1.0, 0.2154], ["Si", 0.6667, 0.3333, 0.2154], ["Si", 0.8333, 0.6667, 0.2154], ["Si", 0.8333, 0.1667, 0.2154], ["C", 0.1667, 0.6667, 0.2289], ["C", 0.3333, 0.0, 0.2289], ["C", 0.1667, 0.1667, 0.2289], ["C", 0.3333, 0.5, 0.2289], ["C", 0.5, 0.8333, 0.2289], ["C", 0.5, 0.3333, 0.2289], ["C", 0.6667, 0.6667, 0.2289], ["C", 0.8333, 0.0, 0.2289], ["C", 0.6667, 0.1667, 0.2289], ["C", 0.8333, 0.5, 0.2289], ["C", 0.0, 0.8333, 0.2289], ["C", 0.0, 0.3333, 0.2289], ["H", 0.1667, 0.6667, 0.2518], ["H", 0.3333, 0.0, 0.2518], ["H", 0.1667, 0.1667, 0.2518], ["H", 0.3333, 0.5, 0.2518], ["H", 0.5, 0.8333, 0.2518], ["H", 0.5, 0.3333, 0.2518], ["H", 0.6667, 0.6667, 0.2518], ["H", 0.8333, 0.0, 0.2518], ["H", 0.6667, 0.1667, 0.2518], ["H", 0.8333, 0.5, 0.2518], ["H", 0.0, 0.8333, 0.2518], ["H", 0.0, 0.3333, 0.2518], ["O", 0.8041, 0.189, 0.6222], ["O", 0.302, 0.8187, 0.664], ["O", 0.5162, 0.425, 0.757], ["Al", 0.3434, 0.9921, 0.6452], ["O", 0.6478, 0.9624, 0.8683], ["O", 0.366, 0.4108, 0.9125], ["Ge", 0.6944, 0.8839, 0.658], ["Al", 0.6806, 0.0069, 0.9474], ["O", 0.5352, 0.732, 0.6692], ["Ge", 0.968, 0.8308, 0.6519], ["Ge", 0.3583, 0.0745, 0.7886], ["O", 0.828, 0.6955, 0.9639], ["Al", 0.3104, 0.4682, 0.9474], ["Al", 0.7318, 0.6524, 0.8623], ["O", 0.3094, 0.6393, 0.9639], ["O", 0.5191, 0.117, 0.7711], ["O", 0.741, 0.8996, 0.9185], ["Al", 0.8391, 0.8461, 0.9459], ["Ge", 0.8261, 0.8919, 0.7619], ["Ge", 0.7485, 0.1377, 0.8827], ["O", 0.2526, 0.5632, 0.6666], ["O", 0.756, 0.7072, 0.7672], ["O", 0.3916, 0.2217, 0.8674], ["Al", 0.9259, 0.2004, 0.7937], ["O", 0.4274, 0.7259, 0.9042], ["Al", 0.5656, 0.2866, 0.8481], ["O", 0.523, 0.9894, 0.9645], ["O", 0.804, 0.3491, 0.6717], ["O", 0.6795, 0.8537, 0.6207], ["O", 0.8708, 0.4079, 0.9082], ["O", 0.6846, 0.0324, 0.6692], ["Ge", 0.6726, 0.2657, 0.7855], ["O", 0.7684, 0.4158, 0.766], ["Al", 0.1857, 0.1555, 0.6407], ["O", 0.2112, 0.4511, 0.8684], ["O", 0.154, 0.9825, 0.6586], ["O", 0.1724, 0.3276, 0.9662], ["O", 0.8511, 0.878, 0.6693], ["O", 0.036, 0.5291, 0.6229], ["O", 0.3659, 0.0465, 0.827], ["O", 0.7147, 0.9345, 0.7426], ["O", 0.4783, 0.9943, 0.6202], ["O", 0.5188, 0.6424, 0.7253], ["O", 0.6818, 0.3301, 0.9647], ["O", 0.2411, 0.6167, 0.8176], ["Ge", 0.4039, 0.472, 0.7386], ["Ge", 0.242, 0.0518, 0.8513], ["Al", 0.3704, 0.6085, 0.7957], ["O", 0.2435, 0.3555, 0.7198], ["O", 0.2504, 0.097, 0.9143], ["O", 0.0029, 0.9994, 0.9657], ["Ge", 0.1258, 0.4663, 0.8368], ["O", 0.0024, 0.8834, 0.9221], ["Al", 0.3917, 0.7405, 0.6841], ["O", 0.3131, 0.1548, 0.9657], ["O", 0.6997, 0.2523, 0.8634], ["O", 0.023, 0.8439, 0.8082], ["O", 0.4155, 0.8192, 0.7181], ["O", 0.4758, 0.5083, 0.9645], ["O", 0.3296, 0.6506, 0.6183], ["O", 0.4797, 0.4944, 0.6216], ["Al", 0.688, 0.1849, 0.6526], ["Ge", 0.9488, 0.9384, 0.8248], ["O", 0.021, 0.0312, 0.6207], ["O", 0.8805, 0.6552, 0.8828], ["Ge", 0.6049, 0.818, 0.8918], ["O", 0.3286, 0.3108, 0.6602], ["O", 0.5733, 0.32, 0.8108], ["O", 0.8421, 0.567, 0.7154], ["O", 0.2478, 0.9171, 0.7697], ["Al", 0.5071, 0.3247, 0.6511], ["O", 0.1714, 0.8572, 0.9643], ["Ge", 0.1197, 0.3843, 0.7413], ["O", 0.5773, 0.6484, 0.8777], ["Ge", 0.0635, 0.8475, 0.7716], ["O", 0.9868, 0.2367, 0.7588], ["O", 0.6365, 0.3326, 0.6223], ["O", 0.1811, 0.4883, 0.9204], ["Ge", 0.1964, 0.6648, 0.6404], ["O", 0.011, 0.5243, 0.9645], ["O", 0.6757, 0.1227, 0.918], ["Al", 0.3299, 0.4709, 0.6444], ["O", 0.6937, 0.8575, 0.9668], ["O", 0.811, 0.8208, 0.8465], ["O", 0.828, 0.1532, 0.965], ["O", 0.6274, 0.4758, 0.6718], ["O", 0.303, 0.2022, 0.7892], ["Ge", 0.0619, 0.661, 0.7202], ["O", 0.963, 0.6726, 0.6672], ["Al", 0.1572, 0.619, 0.9418], ["Ge", 0.5258, 0.7985, 0.7422], ["O", 0.6849, 0.4724, 0.8561], ["O", 0.0063, 0.9513, 0.7517], ["O", 0.1351, 0.7088, 0.9133], ["O", 0.8622, 0.7205, 0.6216], ["O", 0.1813, 0.3279, 0.6215], ["O", 0.8774, 0.0038, 0.7971], ["O", 0.1, 0.0821, 0.8421], ["Al", 0.4546, 0.378, 0.7932], ["O", 0.4935, 0.1535, 0.6617], ["O", 0.0565, 0.3087, 0.8181], ["O", 0.0622, 0.4916, 0.7259], ["O", 0.9985, 0.4827, 0.8603], ["O", 0.7713, 0.2044, 0.8031], ["Ge", 0.1641, 0.0069, 0.9473], ["O", 0.4457, 0.5127, 0.8113], ["O", 0.3235, 0.1461, 0.619], ["O", 0.5805, 0.3248, 0.911], ["O", 0.1653, 0.8895, 0.8697], ["O", 0.9336, 0.2141, 0.8844], ["O", 0.2811, 0.4917, 0.7647], ["Al", 0.361, 0.5485, 0.8906], ["Ge", 0.7985, 0.5047, 0.6787], ["Al", 0.831, 0.461, 0.8743], ["O", 0.1869, 0.8246, 0.6196], ["Al", 0.7884, 0.5726, 0.7514], ["O", 0.482, 0.7709, 0.7781], ["Ge", 0.4011, 0.2662, 0.9072], ["Al", 0.7125, 0.303, 0.9301], ["O", 0.9875, 0.6724, 0.7589], ["Ge", 0.0487, 0.7865, 0.8973], ["Al", 0.0378, 0.4003, 0.8936]]}, "structure_after_r2scan": {"lattice_angstrom": [[9.228, 5.328, 0.0], [-9.228, 5.328, 0.0], [0.0, 0.0, 46.752]], "sites_fractional": [["Si", 0.0059, 0.5053, 0.5883], ["Si", 0.1716, 0.8332, 0.585], ["Si", 0.0019, 0.0074, 0.5863], ["Si", 0.1671, 0.3329, 0.5861], ["Si", 0.3362, 0.6662, 0.5836], ["Si", 0.3323, 0.1639, 0.5845], ["Si", 0.4976, 0.4993, 0.5874], ["Si", 0.6689, 0.8379, 0.5871], ["Si", 0.4987, 0.0008, 0.5865], ["Si", 0.6614, 0.3324, 0.5884], ["Si", 0.8402, 0.6777, 0.5886], ["Si", 0.8279, 0.1712, 0.5884], ["C", 0.1672, 0.6659, 0.5716], ["C", 0.3331, 0.9992, 0.5714], ["C", 0.1673, 0.1685, 0.5716], ["C", 0.3331, 0.4982, 0.5717], ["C", 0.5016, 0.8348, 0.5724], ["C", 0.498, 0.3338, 0.5726], ["C", 0.6672, 0.667, 0.5743], ["C", 0.8327, 0.0041, 0.5732], ["C", 0.6618, 0.1682, 0.5724], ["C", 0.8338, 0.5023, 0.5759], ["C", 0.0039, 0.8381, 0.5731], ["C", 0.9988, 0.3346, 0.5742], ["Si", 0.1665, 0.6664, 0.532], ["Si", 0.3338, 0.0, 0.5319], ["Si", 0.167, 0.1673, 0.532], ["Si", 0.3337, 0.4995, 0.5321], ["Si", 0.5011, 0.8344, 0.5324], ["Si", 0.5004, 0.3339, 0.5326], ["Si", 0.6671, 0.6668, 0.5334], ["Si", 0.8336, 0.0014, 0.5329], ["Si", 0.6665, 0.1672, 0.5326], ["Si", 0.8337, 0.5006, 0.5339], ["Si", 0.001, 0.8346, 0.5327], ["Si", 0.9999, 0.3338, 0.5333], ["C", 0.1667, 0.5, 0.519], ["C", 0.3333, 0.8333, 0.519], ["C", 0.1667, 1.0, 0.519], ["C", 0.3333, 0.3333, 0.519], ["C", 0.5, 0.6667, 0.519], ["C", 0.5, 0.1667, 0.519], ["C", 0.6667, 0.5, 0.519], ["C", 0.8333, 0.8333, 0.519], ["C", 0.6667, 1.0, 0.519], ["C", 0.8333, 0.3333, 0.519], ["C", 0.0, 0.6667, 0.519], ["C", 0.0, 0.1667, 0.519], ["Si", 0.1667, 0.5, 0.4785], ["Si", 0.3333, 0.8333, 0.4785], ["Si", 0.1667, 1.0, 0.4785], ["Si", 0.3333, 0.3333, 0.4785], ["Si", 0.5, 0.6667, 0.4785], ["Si", 0.5, 0.1667, 0.4785], ["Si", 0.6667, 0.5, 0.4785], ["Si", 0.8333, 0.8333, 0.4785], ["Si", 0.6667, 1.0, 0.4785], ["Si", 0.8333, 0.3333, 0.4785], ["Si", 0.0, 0.6667, 0.4785], ["Si", 0.0, 0.1667, 0.4785], ["C", 0.1667, 0.6667, 0.465], ["C", 0.3333, 0.0, 0.465], ["C", 0.1667, 0.1667, 0.465], ["C", 0.3333, 0.5, 0.465], ["C", 0.5, 0.8333, 0.465], ["C", 0.5, 0.3333, 0.465], ["C", 0.6667, 0.6667, 0.465], ["C", 0.8333, 0.0, 0.465], ["C", 0.6667, 0.1667, 0.465], ["C", 0.8333, 0.5, 0.465], ["C", 0.0, 0.8333, 0.465], ["C", 0.0, 0.3333, 0.465], ["Si", 0.1667, 0.6667, 0.4246], ["Si", 0.3333, 0.0, 0.4246], ["Si", 0.1667, 0.1667, 0.4246], ["Si", 0.3333, 0.5, 0.4246], ["Si", 0.5, 0.8333, 0.4246], ["Si", 0.5, 0.3333, 0.4246], ["Si", 0.6667, 0.6667, 0.4246], ["Si", 0.8333, 0.0, 0.4246], ["Si", 0.6667, 0.1667, 0.4246], ["Si", 0.8333, 0.5, 0.4246], ["Si", 0.0, 0.8333, 0.4246], ["Si", 0.0, 0.3333, 0.4246], ["C", 1.0, 0.5, 0.4112], ["C", 0.1667, 0.8333, 0.4112], ["C", 0.0, 0.0, 0.4112], ["C", 0.1667, 0.3333, 0.4112], ["C", 0.3333, 0.6667, 0.4112], ["C", 0.3333, 0.1667, 0.4112], ["C", 0.5, 0.5, 0.4112], ["C", 0.6667, 0.8333, 0.4112], ["C", 0.5, 1.0, 0.4112], ["C", 0.6667, 0.3333, 0.4112], ["C", 0.8333, 0.6667, 0.4112], ["C", 0.8333, 0.1667, 0.4112], ["Si", 1.0, 0.5, 0.3707], ["Si", 0.1667, 0.8333, 0.3707], ["Si", 0.0, 0.0, 0.3707], ["Si", 0.1667, 0.3333, 0.3707], ["Si", 0.3333, 0.6667, 0.3707], ["Si", 0.3333, 0.1667, 0.3707], ["Si", 0.5, 0.5, 0.3707], ["Si", 0.6667, 0.8333, 0.3707], ["Si", 0.5, 1.0, 0.3707], ["Si", 0.6667, 0.3333, 0.3707], ["Si", 0.8333, 0.6667, 0.3707], ["Si", 0.8333, 0.1667, 0.3707], ["C", 0.1667, 0.6667, 0.3573], ["C", 0.3333, 0.0, 0.3573], ["C", 0.1667, 0.1667, 0.3573], ["C", 0.3333, 0.5, 0.3573], ["C", 0.5, 0.8333, 0.3573], ["C", 0.5, 0.3333, 0.3573], ["C", 0.6667, 0.6667, 0.3573], ["C", 0.8333, 0.0, 0.3573], ["C", 0.6667, 0.1667, 0.3573], ["C", 0.8333, 0.5, 0.3573], ["C", 0.0, 0.8333, 0.3573], ["C", 0.0, 0.3333, 0.3573], ["H", 0.1667, 0.6667, 0.3344], ["H", 0.3333, 0.0, 0.3344], ["H", 0.1667, 0.1667, 0.3344], ["H", 0.3333, 0.5, 0.3344], ["H", 0.5, 0.8333, 0.3344], ["H", 0.5, 0.3333, 0.3344], ["H", 0.6667, 0.6667, 0.3344], ["H", 0.8333, 0.0, 0.3344], ["H", 0.6667, 0.1667, 0.3344], ["H", 0.8333, 0.5, 0.3344], ["H", 0.0, 0.8333, 0.3344], ["H", 0.0, 0.3333, 0.3344], ["Si", 0.9993, 0.5007, 0.9993], ["Si", 0.1679, 0.8342, 0.0007], ["Si", 0.0005, 0.9989, 0.0013], ["Si", 0.166, 0.3289, 0.0008], ["Si", 0.329, 0.6589, 0.9994], ["Si", 0.3312, 0.1642, 0.0004], ["Si", 0.4961, 0.4992, 0.9985], ["Si", 0.6692, 0.8329, 0.0003], ["Si", 0.5001, 0.9975, 0.0002], ["Si", 0.6682, 0.3305, 0.9986], ["Si", 0.8314, 0.6659, 0.9989], ["Si", 0.8338, 0.1686, 0.0003], ["C", 0.1669, 0.6669, 0.0131], ["C", 0.3347, 0.9994, 0.0138], ["C", 0.1652, 0.1629, 0.0145], ["C", 0.3313, 0.4971, 0.0143], ["C", 0.4984, 0.8278, 0.0126], ["C", 0.4999, 0.3325, 0.0118], ["C", 0.6644, 0.6646, 0.0129], ["C", 0.8343, 0.0002, 0.0137], ["C", 0.6656, 0.1649, 0.014], ["C", 0.8319, 0.4995, 0.0126], ["C", 0.9991, 0.8312, 0.0137], ["C", 0.9997, 0.3335, 0.0132], ["Si", 0.167, 0.6669, 0.0536], ["Si", 0.3341, 0.0003, 0.0538], ["Si", 0.1664, 0.166, 0.0542], ["Si", 0.3335, 0.5, 0.0539], ["Si", 0.4996, 0.8318, 0.0534], ["Si", 0.5003, 0.3335, 0.0529], ["Si", 0.666, 0.6662, 0.0534], ["Si", 0.8339, 0.0004, 0.0539], ["Si", 0.6666, 0.1669, 0.0538], ["Si", 0.8332, 0.5001, 0.0531], ["Si", 0.9999, 0.8328, 0.0538], ["Si", 0.9999, 0.3336, 0.0535], ["C", 0.1667, 0.5, 0.0672], ["C", 0.3333, 0.8333, 0.0672], ["C", 0.1667, 1.0, 0.0672], ["C", 0.3333, 0.3333, 0.0672], ["C", 0.5, 0.6667, 0.0672], ["C", 0.5, 0.1667, 0.0672], ["C", 0.6667, 0.5, 0.0672], ["C", 0.8333, 0.8333, 0.0672], ["C", 0.6667, 1.0, 0.0672], ["C", 0.8333, 0.3333, 0.0672], ["C", 0.0, 0.6667, 0.0672], ["C", 0.0, 0.1667, 0.0672], ["Si", 0.1667, 0.5, 0.1077], ["Si", 0.3333, 0.8333, 0.1077], ["Si", 0.1667, 1.0, 0.1077], ["Si", 0.3333, 0.3333, 0.1077], ["Si", 0.5, 0.6667, 0.1077], ["Si", 0.5, 0.1667, 0.1077], ["Si", 0.6667, 0.5, 0.1077], ["Si", 0.8333, 0.8333, 0.1077], ["Si", 0.6667, 1.0, 0.1077], ["Si", 0.8333, 0.3333, 0.1077], ["Si", 0.0, 0.6667, 0.1077], ["Si", 0.0, 0.1667, 0.1077], ["C", 0.1667, 0.6667, 0.1212], ["C", 0.3333, 0.0, 0.1212], ["C", 0.1667, 0.1667, 0.1212], ["C", 0.3333, 0.5, 0.1212], ["C", 0.5, 0.8333, 0.1212], ["C", 0.5, 0.3333, 0.1212], ["C", 0.6667, 0.6667, 0.1212], ["C", 0.8333, 0.0, 0.1212], ["C", 0.6667, 0.1667, 0.1212], ["C", 0.8333, 0.5, 0.1212], ["C", 0.0, 0.8333, 0.1212], ["C", 0.0, 0.3333, 0.1212], ["Si", 0.1667, 0.6667, 0.1616], ["Si", 0.3333, 0.0, 0.1616], ["Si", 0.1667, 0.1667, 0.1616], ["Si", 0.3333, 0.5, 0.1616], ["Si", 0.5, 0.8333, 0.1616], ["Si", 0.5, 0.3333, 0.1616], ["Si", 0.6667, 0.6667, 0.1616], ["Si", 0.8333, 0.0, 0.1616], ["Si", 0.6667, 0.1667, 0.1616], ["Si", 0.8333, 0.5, 0.1616], ["Si", 0.0, 0.8333, 0.1616], ["Si", 0.0, 0.3333, 0.1616], ["C", 1.0, 0.5, 0.1749], ["C", 0.1667, 0.8333, 0.1749], ["C", 0.0, 0.0, 0.1749], ["C", 0.1667, 0.3333, 0.1749], ["C", 0.3333, 0.6667, 0.1749], ["C", 0.3333, 0.1667, 0.1749], ["C", 0.5, 0.5, 0.1749], ["C", 0.6667, 0.8333, 0.1749], ["C", 0.5, 1.0, 0.1749], ["C", 0.6667, 0.3333, 0.1749], ["C", 0.8333, 0.6667, 0.1749], ["C", 0.8333, 0.1667, 0.1749], ["Si", 1.0, 0.5, 0.2154], ["Si", 0.1667, 0.8333, 0.2154], ["Si", 0.0, 0.0, 0.2154], ["Si", 0.1667, 0.3333, 0.2154], ["Si", 0.3333, 0.6667, 0.2154], ["Si", 0.3333, 0.1667, 0.2154], ["Si", 0.5, 0.5, 0.2154], ["Si", 0.6667, 0.8333, 0.2154], ["Si", 0.5, 1.0, 0.2154], ["Si", 0.6667, 0.3333, 0.2154], ["Si", 0.8333, 0.6667, 0.2154], ["Si", 0.8333, 0.1667, 0.2154], ["C", 0.1667, 0.6667, 0.2289], ["C", 0.3333, 0.0, 0.2289], ["C", 0.1667, 0.1667, 0.2289], ["C", 0.3333, 0.5, 0.2289], ["C", 0.5, 0.8333, 0.2289], ["C", 0.5, 0.3333, 0.2289], ["C", 0.6667, 0.6667, 0.2289], ["C", 0.8333, 0.0, 0.2289], ["C", 0.6667, 0.1667, 0.2289], ["C", 0.8333, 0.5, 0.2289], ["C", 0.0, 0.8333, 0.2289], ["C", 0.0, 0.3333, 0.2289], ["H", 0.1667, 0.6667, 0.2518], ["H", 0.3333, 0.0, 0.2518], ["H", 0.1667, 0.1667, 0.2518], ["H", 0.3333, 0.5, 0.2518], ["H", 0.5, 0.8333, 0.2518], ["H", 0.5, 0.3333, 0.2518], ["H", 0.6667, 0.6667, 0.2518], ["H", 0.8333, 0.0, 0.2518], ["H", 0.6667, 0.1667, 0.2518], ["H", 0.8333, 0.5, 0.2518], ["H", 0.0, 0.8333, 0.2518], ["H", 0.0, 0.3333, 0.2518], ["O", 0.7984, 0.1801, 0.6214], ["O", 0.2991, 0.8086, 0.6648], ["O", 0.5305, 0.3866, 0.7569], ["Al", 0.3366, 0.9803, 0.6451], ["O", 0.6437, 0.9232, 0.8705], ["O", 0.3693, 0.3745, 0.912], ["Ge", 0.6875, 0.8795, 0.658], ["Al", 0.6696, 0.0053, 0.9515], ["O", 0.5357, 0.7264, 0.671], ["Ge", 0.9557, 0.8195, 0.6535], ["Ge", 0.3507, 0.0199, 0.7865], ["O", 0.8257, 0.6829, 0.9647], ["Al", 0.3123, 0.4552, 0.9466], ["Al", 0.7396, 0.6172, 0.8632], ["O", 0.3064, 0.6283, 0.964], ["O", 0.5163, 0.0667, 0.7706], ["O", 0.7563, 0.8269, 0.9128], ["Al", 0.8441, 0.8282, 0.9448], ["Ge", 0.8198, 0.8397, 0.7619], ["Ge", 0.7511, 0.0999, 0.8839], ["O", 0.2487, 0.5518, 0.6662], ["O", 0.7513, 0.6569, 0.7687], ["O", 0.3983, 0.1797, 0.8663], ["Al", 0.9227, 0.1448, 0.7952], ["O", 0.4304, 0.672, 0.905], ["Al", 0.5784, 0.2554, 0.8497], ["O", 0.5124, 0.989, 0.9657], ["O", 0.794, 0.3366, 0.6687], ["O", 0.6728, 0.8435, 0.621], ["O", 0.8774, 0.3766, 0.9094], ["O", 0.6732, 0.0262, 0.6682], ["Ge", 0.6681, 0.2091, 0.7867], ["O", 0.7682, 0.3693, 0.7701], ["Al", 0.1754, 0.1432, 0.6408], ["O", 0.2142, 0.4067, 0.8692], ["O", 0.1425, 0.9684, 0.6585], ["O", 0.1754, 0.32, 0.9669], ["O", 0.846, 0.8787, 0.6696], ["O", 0.034, 0.5293, 0.6233], ["O", 0.3497, 0.9825, 0.8242], ["O", 0.7083, 0.8821, 0.7424], ["O", 0.4846, 0.999, 0.6208], ["O", 0.5172, 0.5943, 0.7247], ["O", 0.677, 0.323, 0.9644], ["O", 0.2417, 0.5647, 0.8176], ["Ge", 0.4077, 0.4238, 0.7381], ["Ge", 0.2475, 0.0119, 0.8497], ["Al", 0.3709, 0.5558, 0.7962], ["O", 0.2458, 0.2993, 0.7207], ["O", 0.2631, 0.0636, 0.9143], ["O", 0.0026, 0.9881, 0.9648], ["Ge", 0.1251, 0.4193, 0.8379], ["O", 0.0122, 0.8638, 0.9228], ["Al", 0.3846, 0.7238, 0.6844], ["O", 0.3097, 0.1464, 0.9655], ["O", 0.7091, 0.2169, 0.8641], ["O", 0.019, 0.7872, 0.8058], ["O", 0.4016, 0.7695, 0.7205], ["O", 0.4773, 0.5028, 0.9642], ["O", 0.3308, 0.6471, 0.6183], ["O", 0.4738, 0.4803, 0.622], ["Al", 0.6703, 0.1719, 0.6494], ["Ge", 0.9547, 0.8879, 0.8233], ["O", 0.0145, 0.0288, 0.6206], ["O", 0.8848, 0.622, 0.8848], ["Ge", 0.6063, 0.7729, 0.8919], ["O", 0.3147, 0.2977, 0.6605], ["O", 0.5685, 0.2637, 0.8122], ["O", 0.8122, 0.4979, 0.7167], ["O", 0.2413, 0.8674, 0.7663], ["Al", 0.4903, 0.3089, 0.6498], ["O", 0.1737, 0.8466, 0.9654], ["Ge", 0.1207, 0.3225, 0.7429], ["O", 0.5723, 0.6047, 0.8734], ["Ge", 0.0562, 0.7907, 0.7689], ["O", 0.9923, 0.1755, 0.7609], ["O", 0.6278, 0.3156, 0.6224], ["O", 0.1748, 0.4572, 0.9219], ["Ge", 0.1982, 0.6591, 0.64], ["O", 0.0055, 0.5098, 0.9649], ["O", 0.6748, 0.0921, 0.9186], ["Al", 0.3212, 0.4568, 0.644], ["O", 0.695, 0.859, 0.9643], ["O", 0.8192, 0.781, 0.8462], ["O", 0.8204, 0.1588, 0.9655], ["O", 0.6078, 0.456, 0.6723], ["O", 0.3068, 0.1563, 0.7861], ["Ge", 0.0216, 0.5687, 0.7204], ["O", 0.9377, 0.6626, 0.6719], ["Al", 0.1513, 0.5896, 0.942], ["Ge", 0.5193, 0.7469, 0.7422], ["O", 0.6994, 0.4405, 0.8557], ["O", 0.996, 0.894, 0.7499], ["O", 0.1458, 0.6902, 0.914], ["O", 0.862, 0.7115, 0.6226], ["O", 0.1759, 0.3242, 0.6211], ["O", 0.8744, 0.9496, 0.7967], ["O", 0.1062, 0.0399, 0.8385], ["Al", 0.4576, 0.3265, 0.7933], ["O", 0.4791, 0.1419, 0.6623], ["O", 0.0453, 0.2587, 0.8201], ["O", 0.0398, 0.4133, 0.7289], ["O", 0.0051, 0.4446, 0.8617], ["O", 0.7626, 0.1403, 0.8031], ["Ge", 0.1668, 0.9909, 0.9475], ["O", 0.4447, 0.4582, 0.8114], ["O", 0.3196, 0.1433, 0.6195], ["O", 0.5895, 0.2949, 0.9096], ["O", 0.1604, 0.854, 0.8692], ["O", 0.9356, 0.1747, 0.8873], ["O", 0.2837, 0.4394, 0.7647], ["Al", 0.3799, 0.5068, 0.887], ["Ge", 0.7786, 0.4835, 0.678], ["Al", 0.8417, 0.4304, 0.8756], ["O", 0.1946, 0.8233, 0.6199], ["Al", 0.7549, 0.5062, 0.7528], ["O", 0.481, 0.7164, 0.7782], ["Ge", 0.4085, 0.2329, 0.9071], ["Al", 0.7211, 0.2813, 0.9319], ["O", 0.9774, 0.6133, 0.757], ["Ge", 0.0528, 0.7617, 0.8986], ["Al", 0.0422, 0.3629, 0.8951]]}, "definitions": "The barrier for holes is the channel's valence edge less the insulator's, and that for electrons is the insulator's conduction edge less the channel's. By our own rule, the glass's valence edge passes over one filled level for every 20 anions, which in oxides usually puts it 0.2 to 0.7 eV under the highest, and with nitrogen can put it further. Its conduction edge passes over up to as many empty levels that are spread over fewer than ten atoms.", "notes_on_the_results": {"why_null": "Most of this design's stacks have no gap, so charge can cross their interfaces and pin the line-up. The mean barriers are left null, as are those of each stack with no gap."}, "run_times": ["r²SCAN and HSE06 on the channel's crystal (8 atoms): 8 s on 16 vCPUs (Intel Xeon).", "melt, quench and vibrations of the glass with PET-MAD, 6 runs (121 atoms): 3,716 to 3,879 s each on 4 vCPUs (AMD EPYC).", "r²SCAN relaxation of the glass in the DFT code, 6 runs (121 atoms): 170 to 587 s each on 16 vCPUs (AMD EPYC, Intel Xeon).", "levels of the glass in the DFT code, once with HSE06 and twice with dielectric-dependent PBE0, 6 runs (121 atoms): 421 to 585 s each on 16 vCPUs (AMD EPYC, Intel Xeon).", "melt and quench of the insulator on the channel with PET-MAD, 10 runs (290 atoms): 1,272 to 2,353 s each on 16 vCPUs (AMD EPYC).", "r²SCAN relaxation of the stack in the DFT code, 10 runs (386 atoms): 254 to 558 s each on 16 vCPUs (AMD EPYC, Intel Xeon)."]}